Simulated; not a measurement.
{"material": "amorphous Hf₀.₆Nb₀.₄O₂.₂ on 4H-SiC", "family": "amorphous insulators on GaN and silicon carbide", "design": {"channel": "4H-SiC", "host": "Hf", "guest": "Nb", "share": 0.4, "nitrogen": 0}, "what": "band alignment of amorphous Hf₀.₆Nb₀.₄O₂.₂ on 4H-SiC(0001)", "method": "The line-up is the mean of 10 stacks in r²SCAN, and the insulator's edges are the median of 6 vibrating cells in dielectric-dependent PBE0. All were quenched with the learned potential PET-MAD. The channel's edges are HSE06's, with spin–orbit coupling. The code is our DFT code, but for the channel's lattice and spin–orbit shift and the permittivity, which are VASP's. The interfaces are abrupt, with no interlayer. A stack has a gap if r²SCAN gives it over 0.3 eV at its one k-point. The others are averaged in, and the barriers are unsound if they are the majority. The optical permittivity is from r²SCAN in VASP.", "check_against_measurements": {"summary": "Barriers for holes were compared with 18 photoemission values from three groups, mostly of simple oxides on GaN. A change of insulator within one group's values was 0.63 eV off, against 1.03 eV for predicting no change, but among the metal oxides alone it was hardly better than predicting no change. Barriers for electrons failed the same check (1.6 eV off, no better than no change), and oxynitrides, the interface's own dipole and the other properties are unchecked.", "properties": {"barrier for holes": {"bar": "missed, with an error in a change of 0.63 eV, where 0.5 was allowed and predicting no change gives 1.03", "least_change_taken_as_resolved": "0.65 eV"}}, "failed": {"barrier for electrons": "an error in a change of 1.63 eV, against a bar of 0.50 and 1.60 for predicting no change"}}, "known_limit": "Against 12 measured cases on GaN and SiC, ten of this method's conduction edges were within about 0.8 eV, as often high as low. MgO's was about 3 eV too low, and that of an oxide of Al and Ti 1.5 eV too high. So a change in the barrier for electrons between insulators was no better than predicting none.", "caveats": ["By our own rule, a cell is partly crystallised if its cations' strongest Bragg peak is over half a perfect crystal's. Glassy ones have 0.15 to 0.4 of it, and some lie between.", "The hybrid's gaps of these glasses can miss those of real films by about 2 eV either way. Silica's is 9.9 eV against a measured 8.9 (Afanas'ev and Stesmans, 2000), and MgO's barriers on GaN are 2.3 eV for holes and 0.1 for electrons, against a measured 1.2 and 2.8 (Supardan and colleagues, 2019)."], "against_photoemission": "This very pair wasn't compared. In the check's HfO₂ on 4H-SiC, the insulator's conduction edge over the channel's valence edge is 0.23 eV above one group's measured value, and the barrier for holes is 0.57 eV above one group's measured value. This design may miss by another amount.", "percent_of_stacks_with_a_gap": 100.0, "channel_gap_ev": 3.137, "values": {"electron_barrier_ev": 0.154, "hole_barrier_ev": 2.225, "insulator_gap_ev": 5.515, "density_g_cm3": 6.234, "optical_permittivity": 3.92}, "standard_errors_of_sampling": {"electron_barrier_ev": 0.078, "hole_barrier_ev": 0.069, "insulator_gap_ev": 0.083, "density_g_cm3": 0.124, "optical_permittivity": 0.068}, "partly_crystallised_but_counted_with_the_rest": {"stacks": "0 of 10", "cells_of_the_glass": "0 of 6"}, "definitions": "The barrier for holes is the channel's valence edge less the insulator's, and that for electrons is the insulator's conduction edge less the channel's. By our own rule, the glass's valence edge passes over one filled level for every 20 anions, which in oxides usually puts it 0.2 to 0.7 eV under the highest, and with nitrogen can put it further. Its conduction edge passes over up to as many empty levels that are spread over fewer than ten atoms.", "run_times": ["r²SCAN and HSE06 on the channel's crystal in our DFT code (8 atoms): 8 s on 16 vCPUs (Intel Xeon).", "melt, quench and vibrations of the glass with PET-MAD, 6 runs (96 atoms): 1,964 to 2,461 s each on 4 vCPUs (AMD EPYC).", "r²SCAN relaxation of the glass in our DFT code, 6 runs (96 atoms): 124 to 821 s each on 16 vCPUs (AMD EPYC).", "levels of the glass in our DFT code, once with HSE06 and twice with dielectric-dependent PBE0, 6 runs (96 atoms): 454 to 756 s each on 16 vCPUs (AMD EPYC, Intel Xeon).", "melt and quench of the insulator on the channel with PET-MAD, 10 runs (276 atoms): 1,197 to 3,746 s each on 16 vCPUs (AMD EPYC, Intel Xeon).", "r²SCAN relaxation of the stack in our DFT code, 10 runs (372 atoms): 274 to 1,148 s each on 16 vCPUs (AMD EPYC, Intel Xeon)."]}